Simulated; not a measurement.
{"formula": "BaN2", "space_group": "I4/mmm", "property": "electric field gradients and quadrupole couplings", "method": {"name": "r²SCAN", "program": "dft", "known_error": "In our tests on 74 crystals, none a known magnet or with a U, 83 quadrupole couplings lay typically 10% from the measured ones, but small ones can be far off, and in four salts with nearly degenerate d orbitals Fe's Mössbauer splittings were mostly 1.6 to 3 times too large."}, "notes": ["The gradients are for atoms at rest. Vzz is the tensor's principal value of largest size. A coupling is the size of eQVzz/h, for the isotope's tabulated quadrupole moment Q (Stone, IAEA, INDC(NDS)-0833, 2021).", "The gradients are those of the magnetic state, whose order, uneven filling of the orbitals or slight distortion can give a site a gradient or an asymmetry that the structure's symmetry forbids. Where it makes a site's atoms differ, the largest is given. An NQR line leaves out the hyperfine field of that order, which would split it.", "The remaining notes are on the crystal's structure and ground state.", "r²SCAN makes azides too stable beside N₂. So an azide can seem stable though the real one would release energy by giving off N₂."], "caution": "Some of these results are doubtful; see the notes after them.", "values": {"sites": {"Ba": {"Vzz_1e21_V_per_m2": -15.8, "asymmetry": 0.0, "isotope": "137Ba", "quadrupole_coupling_size_MHz": 90.4, "highest_NQR_line_MHz": 45.2}, "N": {"Vzz_1e21_V_per_m2": -0.92, "asymmetry": 0.0, "Vzz_axis": "along c (towards a neighbouring N)", "isotope": "14N", "quadrupole_coupling_size_MHz": 0.454, "highest_NQR_line_MHz": 0.341}}}, "structure": {"cell": {"a": 4.103, "c": 6.65}, "sites": [["Ba", "2a", 0, 0, 0], ["N", "4e", 0, 0, 0.4065]], "relaxed_in": "r²SCAN", "starting_structure": "a calculated one from the Alexandria database"}, "ground_state": {"method": "r²SCAN", "program": "dft", "energy_above_hull_meV_per_atom": 0, "magnetic_order": "antiferromagnetic"}, "notes_on_the_results": {"notes": ["By Löwdin's projections, N's p orbital along the axis of Vzz holds 1.22 electrons, and the two across it 1.28 each on average. These counts move charge from anions to cations, so they compare only between sites with like neighbours, and to about 0.03 electron. In our tests an imbalance of under 0.2 electron followed the gradient poorly.", "At Ba, a coarser mesh of k-points may change the gradient by up to a quarter, or by 0.04 × 10²¹ V/m² where it is small.", "The remaining notes are on the crystal's structure and ground state.", "Only some starts reach its moments, and DFT often gives such a metal moments that the real one lacks, so this one's may not be real.", "The ground state's bands, in r²SCAN, touch or overlap only slightly, and that functional can close a real gap."]}, "run_times": {"this_property": ["r²SCAN single point with electric field gradients, 2 runs (6 atoms, spin-polarised): 10 s (1,690 k-points) and 18 s (3,528 k-points) on 16 vCPUs (Intel Xeon).", "r²SCAN single point (6 atoms, 720 k-points, spin-polarised): 30 s on 4 vCPUs (Intel Xeon).", "Together these used 9.5 vCPU-minutes."]}}